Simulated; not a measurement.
{"property": "formation energy and charge levels of a defect in a 2D semiconductor or insulator", "host": "monolayer WSe₂ (2H)", "formula": "WSe2", "defect": "an adatom of F", "symbol": "F_ad", "series": ["Adatoms on monolayer WSe₂, with what is put in changing", "Monolayers with F as an adatom, with the host changing", "F_ad in monolayer WSe₂, with the biaxial strain changing"], "method": "Plane-wave PAW DFT in our DFT code, on a free-standing monolayer that repeats only in its plane, with no symmetry and no vibrations. r²SCAN+rVV10 made 87 rough relaxations in a cell of 48 sites at one k-point, from different sites, remade bonds, random moves and net spins, and from the lowest neutral shapes among 120 relaxations in the learned potential PET-MAD and in another. r²SCAN+rVV10 relaxed the lowest few at each charge in the main cell of 108 sites at Γ, and HSE06, which has no dispersion here, relaxed the lowest few of those, and each charge's shape at the next. r²SCAN+rVV10 also tried HSE06's lowest. rev-vdW-DF2 relaxed only r²SCAN+rVV10's lowest, or failing that HSE06's. Each of these three functionals has its own lattice, which is held. Forces were brought under 0.025 eV/Å. The charges from −2 to +2 were tried. The screened hybrid is a single point on HSE06's structure. It is r²SCAN with a share of exact exchange that follows the sheet's calculated screening, from 6% at short range to 100% at long range. Spin–orbit coupling is only in the values that name it, which are single points with any moment along the normal. Each listed charge's lowest state in the main cell was tested by our DFT code's search for lower electronic states. A charged cell is corrected to a lone defect by our own form of the dielectric-slab correction (after Komsa and others, Phys. Rev. X 4, 031044), with r²SCAN+rVV10's static polarisabilities and the far atoms' potentials.", "lab_check_and_known_error": "This kind missed its lab check for levels, sites and ionisation energies, and passed it for the type of doping. The levels were measured by tunnelling in Mo and W dichalcogenides on substrates, while these sheets are free, and are themselves uncertain by 0.1 to 0.35 eV. With spin–orbit shifts added, HSE06's one-electron levels missed 21 measured depths by 0.30 eV on average (14% of the gap, against a mark of 10%), mostly by being shallower, and ordered 87% of clearly different pairs rightly. Its charge transition levels missed 12 by 0.29 eV (15%), the screened hybrid's by 0.27 (14%), and both ordered only 55% rightly. HSE06 had the measured type of doping in 24 of 26 cases, and the site, shape or spin in 10 of 14, some of them measured on thicker crystals, and two hosts' ionisation energies missed by 3% on average. Before doubtful measurements were set aside those were 25 of 29, 10 of 15 and, for three hosts, 6%. No formation energy was checked against a measurement. In r²SCAN+rVV10, and mostly in Mo and W dichalcogenides, a cell about twice as large moved formation energies and levels by 0.02 eV on average (under 1% of the mean energy or gap), though a shallow carrier's can move by 0.2. In that functional VASP repeated 49 formation energies to 0.02 eV on average (0.7% of their mean size), and 99 levels to under 0.01 eV (0.3% of the gap). In 59 cases from across this kind, a search with three times the starts found an HSE06 state that was over 0.1 eV lower (4% of a typical gap) at 10 of 195 charges, by up to 0.85 eV, though at none in a Mo or W dichalcogenide.", "definitions": "A defect counts as named while its guests stay near their sites and no other atom leaves its own by most of a bond. Other defects of the same atoms, such as swaps, weren't searched in full. Charge transition levels are thermodynamic, between the lowest shapes and spins found at each charge, and include the weakly screened energy of charging a sheet in vacuum. Of the band gaps, only the screened hybrid's and G₀W₀'s have that energy too, so a level just beyond another method's edge (a negative depth) can be inside a free sheet's gap. The screened hybrid's depths can be a few tenths of an eV too large, as its gap is mostly wider than G₀W₀'s and lacks spin–orbit coupling. A substrate or a dielectric would narrow the gap, and make donors and acceptors shallower. A carrier spreads over the cell if its mean weight on the outer half of the atoms is over 60% of that on all. A charge that is only such a carrier isn't counted, and a method that doesn't hold a charge has no value for its levels. A defect that is positive at mid-gap acts as a donor, and one that is negative as an acceptor, while a neutral one may still be a deep trap. There two charges are given where a level lies within 0.1 eV, and a neutral defect's spread carrier counts as given up. The screening length is 2π times the in-plane polarisability. One-electron levels are Kohn–Sham eigenvalues above that method's valence band, aligned by the far atoms with no charge correction. They're among the ten bands on either side of the last filled one, less those that spread over the cell. Without spin or spin–orbit coupling each holds two electrons. HSE06's solid reservoirs have r²SCAN+rVV10's cells, which are scaled to its own minimum unless they hold layers, chains or molecules. In a limit that is rich in one of the host's elements, the monolayer sets the other's, and no further compound is considered. A method in which the monolayer is unstable against its elements has no such limits. Heights count from the bent sheet, and nearest atoms are in Å from the defect's middle, with z along the normal. Moments are Hirshfeld's. A small v is a vacancy.", "notes": ["At the charge +2, r²SCAN+rVV10 didn't hold a further hole at the defect.", "At the charge -2, r²SCAN+rVV10 didn't hold a further electron at the defect."], "host_values": {"lattice_constants_Å": {"HSE06": [3.287], "r²SCAN+rVV10": [3.299], "rev-vdW-DF2": [3.304]}, "bonds_in_HSE06_Å": {"W–Se": [2.52]}, "band_gap_eV": {"HSE06": 2.08, "screened hybrid": 2.58, "r²SCAN+rVV10": 1.7, "rev-vdW-DF2": 1.6, "r²SCAN+rVV10 with spin–orbit coupling": 1.41, "G₀W₀ from r²SCAN, on HSE06's structure": 2.35}, "valence_band_from_the_vacuum_eV": {"HSE06": -5.47, "screened hybrid": -5.77, "r²SCAN+rVV10": -5.34, "rev-vdW-DF2": -5.31, "r²SCAN+rVV10 with spin–orbit coupling": -5.09}, "static_screening_length_in_r²SCAN+rVV10_Å": 44.1, "formation_energy_eV_per_formula_unit": {"HSE06": -1.94, "r²SCAN+rVV10": -1.62, "rev-vdW-DF2": -1.48}}, "formation_energy_when_neutral_eV": {"from F₂ gas": {"HSE06": -0.4, "r²SCAN+rVV10": -0.67, "rev-vdW-DF2": -0.74}}, "energy_released_as_the_free_neutral_atom_joins_the_sheet_eV": {"HSE06": 1.18, "r²SCAN+rVV10": 1.53, "rev-vdW-DF2": 1.92}, "charge_with_the_Fermi_level_at_mid_gap": {"HSE06": "-1", "screened hybrid": "-1", "r²SCAN+rVV10": "-1", "rev-vdW-DF2": "-1"}, "charges_stable_within_the_gap": {"HSE06": [1, 0, -1], "screened hybrid": [1, 0, -1]}, "charge_transition_levels": [{"transition": "(+1/0)", "from_the_vacuum_eV": {"HSE06": -5.29, "screened hybrid": -5.39, "r²SCAN+rVV10": -5.38, "rev-vdW-DF2": -5.48, "r²SCAN+rVV10 with spin–orbit coupling": -5.38}, "above_the_valence_band_eV": {"HSE06": 0.18, "screened hybrid": 0.38, "r²SCAN+rVV10": -0.04, "rev-vdW-DF2": -0.16, "r²SCAN+rVV10 with spin–orbit coupling": -0.3}, "below_the_conduction_band_eV": {"HSE06": 1.89, "screened hybrid": 2.2, "r²SCAN+rVV10": 1.74, "rev-vdW-DF2": 1.76, "r²SCAN+rVV10 with spin–orbit coupling": 1.71}}, {"transition": "(0/-1)", "from_the_vacuum_eV": {"HSE06": -4.74, "screened hybrid": -4.78, "r²SCAN+rVV10": -4.78, "rev-vdW-DF2": -4.89, "r²SCAN+rVV10 with spin–orbit coupling": -4.77}, "above_the_valence_band_eV": {"HSE06": 0.73, "screened hybrid": 0.99, "r²SCAN+rVV10": 0.56, "rev-vdW-DF2": 0.43, "r²SCAN+rVV10 with spin–orbit coupling": 0.32}, "below_the_conduction_band_eV": {"HSE06": 1.35, "screened hybrid": 1.59, "r²SCAN+rVV10": 1.14, "rev-vdW-DF2": 1.17, "r²SCAN+rVV10 with spin–orbit coupling": 1.09}}], "agreement_of_the_methods": "HSE06, r²SCAN+rVV10 and rev-vdW-DF2 agree on the sign of the formation energy from the elements, and span 0.34 eV, or 46% of the largest. HSE06, screened hybrid, r²SCAN+rVV10 and rev-vdW-DF2 agree on its charge at mid-gap. From the vacuum, the 4 functionals' (+1/0) levels span 0.19 eV, or 9% of HSE06's gap. From the vacuum, the 4 functionals' (0/-1) levels span 0.15 eV, or 7% of HSE06's gap.", "states": [{"charge": 1, "method": "HSE06", "net_spin_μB": 0, "structure": "One F lies 1.49 Å beyond the sheet's outer plane of atoms, in line with a site of Se along the normal, with 1 Se at 1.75 Å.", "Bader_charges_e": ["F -0.60"], "one_electron_levels_in_the_gap_eV": {"HSE06": ["1.44: empty, 50% on Se, 34% on W, 16% on F", "2.05: empty, 55% on W, 45% on Se"], "r²SCAN+rVV10 with spin–orbit coupling": ["0.67 (×2): empty", "1.37 (×2): empty"]}, "charge_correction_eV": 0.73, "nearest_atoms": ["F 0.00 0.00 3.15", "Se 0.00 0.00 1.40", "Se -1.66 2.88 1.69", "Se -3.33 -0.01 1.69", "Se 1.66 2.88 1.69", "Se -1.67 -2.88 1.69", "Se 1.67 -2.88 1.69", "Se 3.33 -0.01 1.69", "W -1.74 1.01 0.01", "W 1.75 1.01 0.01", "W 0.00 -2.02 0.01"]}, {"charge": 0, "method": "HSE06", "net_spin_μB": 1, "structure": "One F lies 1.77 Å beyond the sheet's outer plane of atoms, leaning from its nearest atom, with 1 Se at 1.99 Å.", "largest_moments_μB": ["F 0.30", "Se 0.26", "W 0.26"], "Bader_charges_e": ["F -0.60"], "one_electron_levels_in_the_gap_eV": {"HSE06": ["1.00: down, empty, 41% on Se, 35% on W, 24% on F"], "r²SCAN+rVV10 with spin–orbit coupling": ["0.27: empty"]}, "nearest_atoms": ["F 0.00 0.00 3.43", "Se -0.77 0.44 1.65", "Se 2.51 0.46 1.67", "Se 0.86 -2.40 1.67", "W 0.86 1.40 0.02", "W -0.79 -1.45 0.02", "Se 0.84 3.31 1.68", "Se -2.45 -2.39 1.68"], "next_states_found": [{"higher_by_eV": {"HSE06": 0.25}, "net_spin_μB": 1, "structure": "One F lies 1.66 Å beyond the sheet's outer plane of atoms, in a hollow, with 3 Se at 2.50 (×2) and 2.51 Å. No covalent bond's length joins the F to the sheet."}]}, {"charge": -1, "method": "HSE06", "net_spin_μB": 0, "structure": "One F lies 1.72 Å beyond the sheet's outer plane of atoms, in a hollow, with 3 Se at 2.54 Å. No covalent bond's length joins the F to the sheet.", "Bader_charges_e": ["F -0.80"], "one_electron_levels_in_the_gap_eV": {"HSE06": [], "r²SCAN+rVV10 with spin–orbit coupling": []}, "charge_correction_eV": 0.88, "nearest_atoms": ["F 0.00 0.00 3.39", "Se 0.00 -1.87 1.69", "Se -1.63 0.95 1.69", "Se 1.64 0.96 1.69", "W -1.63 -0.93 0.02", "W 1.64 -0.93 0.02", "W 0.00 1.90 0.02"]}], "run_times": ["r²SCAN+rVV10 single point in our DFT code (48 atoms): 18 s on 4 vCPUs (AMD EPYC).", "r²SCAN+rVV10 rough relaxations of the search, up to eight in turn, in our DFT code, 16 runs (49 atoms): 106 to 7,105 s each on 4 vCPUs (AMD EPYC, Intel Xeon).", "relaxations with a learned potential, and not DFT (49 atoms): 8 s on one shared H100.", "relaxations with the learned potential PET-MAD, and not DFT (49 atoms): 83 s on 16 vCPUs (Intel Xeon).", "r²SCAN+rVV10 single point in our DFT code, 5 runs (108 to 109 atoms): 47 to 77 s each on 16 vCPUs (AMD EPYC).", "r²SCAN+rVV10 relaxation in our DFT code, 9 runs (109 atoms): 63 to 695 s each on 16 vCPUs (AMD EPYC, Intel Xeon).", "HSE06 single point in our DFT code (108 atoms): 17 s on one H200.", "HSE06 relaxation in our DFT code, 8 runs (109 atoms): 226 to 1,355 s each on 16 vCPUs (AMD EPYC).", "HSE06 search for a lower electronic state in our DFT code, in which at least one calculation stopped for want of memory, 3 runs (109 atoms): 651 to 1,772 s each on 16 vCPUs (AMD EPYC).", "HSE06 search for a lower electronic state in our DFT code, 3 runs (109 atoms): 1,215 to 1,874 s each on 60 vCPUs (Intel Xeon).", "r²SCAN+rVV10 search for a lower electronic state in our DFT code, 3 runs (109 atoms): 217 to 367 s each on 16 vCPUs (AMD EPYC).", "screened hybrid single point in our DFT code (108 atoms): 36 s on one H200.", "screened hybrid single point with a search for a lower electronic state in our DFT code, 3 runs (109 atoms): 52 to 127 s each on one H200.", "rev-vdW-DF2 single point in our DFT code (108 atoms): 42 s on 16 vCPUs (AMD EPYC).", "rev-vdW-DF2 relaxation with a search for a lower electronic state in our DFT code, 3 runs (109 atoms): 67 to 343 s each on 16 vCPUs (AMD EPYC).", "r²SCAN+rVV10 spin–orbit single point in our DFT code (108 atoms): 15 s on one H200.", "r²SCAN+rVV10 spin–orbit single point with a search for a lower electronic state in our DFT code, 3 runs (109 atoms): 23 to 43 s each on one H200."]}